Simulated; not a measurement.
{"pair": "Ti–Hg", "atomic_numbers": [22, 80], "series": ["Short-range repulsion between Ti and another atom", "Short-range repulsion between Hg and another atom"], "about": "The energy of two neutral atoms as they're pushed together, over that of the separate atoms in the same method. It sets how an ion scatters and slows in plasma etching, sputtering and implantation. Each value is that of the lowest electronic state found with the nuclei at rest. A real collision can be too fast to stay in that state, and can eject electrons, and in a solid the neighbours change the last few eV.", "method": "All-electron calculations in PySCF, spin-unrestricted, with scalar relativity (spin-free X2C), Gaussian nuclei, density fitting and no spin–orbit coupling. The basis is Dyall's uncontracted all-electron triple-zeta one, to which we added even-tempered diffuse functions, and d and f functions in its gaps. It has no counterpoise correction. Of the functionals, r²SCAN is the main one, and only ωB97M-V has a term for dispersion.", "search": "At each distance r²SCAN searched the spins and the numbers of filled σ, π, δ and φ orbitals, in the like double-zeta basis, with real orbitals and the symmetry C2v. It moved one electron at a time, tried the neighbouring distances' configurations and orbitals, and tried opposite spins on the two atoms. The other methods ranked up to twelve of its configurations within 2 eV of its lowest, in that basis. Its own lowest few and each of theirs were then run in the triple-zeta basis, where each method gives its lowest. They all start from r²SCAN's orbitals, so they can miss a state that it puts higher or lacks, as where Hartree–Fock would part the two spins further, or slide into another of the same symmetry. No solution's stability was tested, so one may be a saddle point, and too high. For each free atom, up to eight within 2 eV were run in every method. A d-block atom was also run from every high-spin filling of its s and d orbitals, and of their hybrids. Under about 100 eV, Hartree–Fock then made a like search of its own for the pair, and gives the lower of its two results. MP2 and CCSD(T) weren't run on that search's states.", "correlated_methods": "CCSD(T) is unrestricted MP2 in the triple-zeta basis, plus the difference between CCSD(T) and MP2 in the double-zeta one, without its highest empty orbitals. For the pair it's the lowest over the configurations that are lowest in r²SCAN, ωB97M-V or MP2. A run with an amplitude over 0.6 has broken down, and isn't counted, for the pair or for an atom. CCSD(T) also needs the same Hartree–Fock determinant in both bases. So under 100 eV it isn't given where a jump in the difference between their MP2 correlation energies suggests otherwise, as at about 0.2% of points. MP2 and CCSD(T) correlate the outer 22 of the 102 electrons, and are given only at distances where a gap still lies between those and the rest. In MP2 tests of four heavy pairs that freeze shallow shells, that raised the repulsion by up to 4% at 20 to 110 eV, and by up to 16% at a few eV.", "formulas": "ZBL, Kr–C and Molière aren't calculations of this pair. They're the general screened Coulomb formulas that simulators of sputtering and implantation use, with the last two on Firsov's screening length, as in SDTrimSP's manual (Mutzke et al., report IPP 2019-02).", "numerical_checks": "A sample of 89 pairs was searched again, about twice as widely. Atoms with open d shells are the hardest to search, and there is one such atom in 39 of those pairs, and two in 14. Of the sample's 1845 distances, the second search was over 0.05 eV lower at 5 (at worst by 0.08 eV, for Mg–La at 2.2 Å, or 4% of its energy of 2.11 eV), and the first at 4 (at worst by 0.12 eV, for Br–Zr at 2 Å, or 7.1% of its energy of -1.67 eV). At 24 test geometries of 12 pairs, a much finer grid, exact integrals on the same density, and dropping fewer nearly dependent functions each moved r²SCAN's repulsion by at most 0.004 eV, and at most 0.7%.", "lab_check": "This sort of pair hasn't been checked against measurements, which we have only for pairs of noble gases. Pairs of noble gases missed our check against 26 curves of 14 pairs, which were fitted to the scattering of fast beams between 1954 and 1974, and mostly come from one review (Leonas, Sov. Phys. Usp. 15, 266 (1973)). At the middles of those curves, from 0.4 to 78 eV, r²SCAN's closest approach is off by a mean 5.4% (the mark was 5%, the signed mean is +3.7% and the worst 13%), CCSD(T)'s by 5.4% and the ZBL formula's by 9.7%. In its changes between pairs, of a mean 0.61 Å, r²SCAN is off by 21% (the mark was a third), with the right sign in 219 of the 222 over 0.1 Å.", "doubts": ["CCSD(T) puts the free Ti atom's configuration that is lowest in r²SCAN 1.0 eV over another. So the two methods' curves end in unlike atoms, and r²SCAN's last few eV are less sure, as are the formulas' errors against them."], "free_atoms_in_r²SCAN": {"Ti": {"spin": 4, "highest_filled_level_eV": -2.77, "spin_in_other_methods": {"PBE0": 2, "ωB97M-V": 2, "Hartree–Fock": 2, "MP2": 2, "CCSD(T)": 2}}, "Hg": {"spin": 0, "highest_filled_level_eV": -7.01}}, "energies_eV": [{"distance_Å": 0.3, "r²SCAN": 9868.0, "LDA": 9846.4, "PBE0": 9863.0, "ωB97M-V": 9867.9, "Hartree–Fock": 9878.0, "ZBL": 10604.4, "Kr–C": 9771.1, "Molière": 10456.6}, {"distance_Å": 0.35, "r²SCAN": 6607.5, "LDA": 6588.6, "PBE0": 6603.5, "ωB97M-V": 6607.7, "Hartree–Fock": 6618.2, "ZBL": 7093.5, "Kr–C": 6504.1, "Molière": 7291.5}, {"distance_Å": 0.4, "r²SCAN": 4528.3, "LDA": 4513.1, "PBE0": 4525.6, "ωB97M-V": 4528.9, "Hartree–Fock": 4537.5, "ZBL": 4911.8, "Kr–C": 4472.1, "Molière": 5241.1}, {"distance_Å": 0.45, "r²SCAN": 3191.8, "LDA": 3179.2, "PBE0": 3189.7, "ωB97M-V": 3192.6, "Hartree–Fock": 3199.4, "ZBL": 3496.3, "Kr–C": 3156.5, "Molière": 3849.3}, {"distance_Å": 0.5, "r²SCAN": 2316.9, "LDA": 2306.0, "PBE0": 2315.3, "ωB97M-V": 2318.0, "Hartree–Fock": 2324.3, "ZBL": 2545.3, "Kr–C": 2276.8, "Molière": 2872.2}, {"distance_Å": 0.6, "r²SCAN": 1294.7, "LDA": 1286.3, "PBE0": 1293.8, "ωB97M-V": 1296.1, "Hartree–Fock": 1301.7, "ZBL": 1421.4, "Kr–C": 1247.8, "Molière": 1653.6}, {"distance_Å": 0.7, "r²SCAN": 739.5, "LDA": 732.9, "PBE0": 738.6, "ωB97M-V": 740.4, "Hartree–Fock": 744.6, "ZBL": 836.6, "Kr–C": 721.1, "Molière": 982.0}, {"distance_Å": 0.8, "r²SCAN": 436.5, "LDA": 431.5, "PBE0": 436.0, "ωB97M-V": 437.4, "Hartree–Fock": 441.0, "ZBL": 512.0, "Kr–C": 433.1, "Molière": 596.0}, {"distance_Å": 0.9, "r²SCAN": 268.4, "LDA": 264.3, "PBE0": 268.0, "ωB97M-V": 269.3, "Hartree–Fock": 272.7, "ZBL": 323.1, "Kr–C": 267.6, "Molière": 367.5}, {"distance_Å": 1.0, "r²SCAN": 170.3, "LDA": 166.9, "PBE0": 170.1, "ωB97M-V": 171.3, "Hartree–Fock": 174.8, "MP2": 171.0, "ZBL": 209.2, "Kr–C": 168.8, "Molière": 229.5}, {"distance_Å": 1.1, "r²SCAN": 110.5, "LDA": 107.4, "PBE0": 110.4, "ωB97M-V": 111.4, "Hartree–Fock": 114.9, "MP2": 111.0, "CCSD(T)": 112.5, "ZBL": 138.4, "Kr–C": 108.2, "Molière": 144.8}, {"distance_Å": 1.2, "r²SCAN": 72.89, "LDA": 70.16, "PBE0": 72.89, "ωB97M-V": 73.75, "Hartree–Fock": 77.2, "MP2": 73.24, "CCSD(T)": 74.7, "ZBL": 93.46, "Kr–C": 70.21, "Molière": 92.08}, {"distance_Å": 1.3, "r²SCAN": 48.89, "LDA": 46.43, "PBE0": 48.98, "ωB97M-V": 49.7, "Hartree–Fock": 53.05, "MP2": 49.16, "CCSD(T)": 50.52, "ZBL": 64.23, "Kr–C": 45.98, "Molière": 58.97}, {"distance_Å": 1.4, "r²SCAN": 33.34, "LDA": 31.1, "PBE0": 33.49, "ωB97M-V": 34.1, "Hartree–Fock": 37.32, "MP2": 33.65, "CCSD(T)": 34.83, "ZBL": 44.87, "Kr–C": 30.34, "Molière": 38.0}, {"distance_Å": 1.5, "r²SCAN": 22.69, "LDA": 20.81, "PBE0": 23.13, "ωB97M-V": 23.81, "Hartree–Fock": 26.56, "MP2": 23.06, "CCSD(T)": 24.28, "ZBL": 31.81, "Kr–C": 20.14, "Molière": 24.61}, {"distance_Å": 1.6, "r²SCAN": 15.36, "LDA": 13.7, "PBE0": 15.82, "ωB97M-V": 16.52, "Hartree–Fock": 19.11, "MP2": 15.88, "CCSD(T)": 16.83, "ZBL": 22.87, "Kr–C": 13.44, "Molière": 16.01}, {"distance_Å": 1.8, "r²SCAN": 6.866, "LDA": 5.584, "PBE0": 7.292, "ωB97M-V": 7.966, "Hartree–Fock": 9.874, "MP2": 7.692, "CCSD(T)": 8.193, "ZBL": 12.24, "Kr–C": 6.062, "Molière": 6.851}, {"distance_Å": 2.0, "r²SCAN": 2.804, "LDA": 1.819, "PBE0": 3.162, "ωB97M-V": 3.793, "Hartree–Fock": 5.216, "MP2": 3.647, "CCSD(T)": 4.007, "ZBL": 6.816, "Kr–C": 2.77, "Molière": 2.969}, {"distance_Å": 2.2, "r²SCAN": 0.873, "LDA": 0.122, "PBE0": 1.174, "ωB97M-V": 1.772, "Hartree–Fock": 2.855, "MP2": 1.712, "CCSD(T)": 2.006, "ZBL": 3.913, "Kr–C": 1.279, "Molière": 1.299}, {"distance_Å": 2.4, "r²SCAN": 0.001, "LDA": -0.572, "PBE0": 0.26, "ωB97M-V": 0.84, "Hartree–Fock": 1.699, "MP2": 0.853, "CCSD(T)": 1.11, "ZBL": 2.299, "Kr–C": 0.595, "Molière": 0.573}, {"distance_Å": 2.6, "r²SCAN": -0.344, "LDA": -0.783, "PBE0": -0.116, "ωB97M-V": 0.421, "Hartree–Fock": 1.074, "MP2": 0.326, "CCSD(T)": 0.441, "ZBL": 1.375, "Kr–C": 0.279, "Molière": 0.255}], "closest_approach": {"about": "The turning point of a head-on collision with that energy in the centre-of-mass frame, by interpolating each method's energies.", "values": [{"energy_eV": 1, "distance_Å": {"r²SCAN": 2.181, "LDA": 2.076, "PBE0": 2.227, "ωB97M-V": 2.352, "MP2": 2.358, "CCSD(T)": 2.428, "ZBL": 2.727, "Kr–C": 2.264, "Molière": 2.264}, "formulas'_errors_in_%_of_r²SCAN's_distance": {"ZBL": 25.0, "Kr–C": 3.8, "Molière": 3.8}, "of_the_methods_but_Hartree–Fock": {"spread_in_%_of_r²SCAN's_distance": 16.1, "against_ZBL": "all stop the atoms closer together"}}, {"energy_eV": 3, "distance_Å": {"r²SCAN": 1.986, "LDA": 1.919, "PBE0": 2.012, "ωB97M-V": 2.062, "Hartree–Fock": 2.182, "MP2": 2.051, "CCSD(T)": 2.082, "ZBL": 2.299, "Kr–C": 1.98, "Molière": 1.997}, "formulas'_errors_in_%_of_r²SCAN's_distance": {"ZBL": 15.8, "Kr–C": -0.3, "Molière": 0.6}, "of_the_methods_but_Hartree–Fock": {"spread_in_%_of_r²SCAN's_distance": 8.2, "against_ZBL": "all stop the atoms closer together"}}, {"energy_eV": 10, "distance_Å": {"r²SCAN": 1.708, "LDA": 1.673, "PBE0": 1.719, "ωB97M-V": 1.738, "Hartree–Fock": 1.796, "MP2": 1.728, "CCSD(T)": 1.744, "ZBL": 1.868, "Kr–C": 1.674, "Molière": 1.71}, "formulas'_errors_in_%_of_r²SCAN's_distance": {"ZBL": 9.4, "Kr–C": -2.0, "Molière": 0.1}, "of_the_methods_but_Hartree–Fock": {"spread_in_%_of_r²SCAN's_distance": 4.2, "against_ZBL": "all stop the atoms closer together"}}, {"energy_eV": 30, "distance_Å": {"r²SCAN": 1.428, "LDA": 1.409, "PBE0": 1.43, "ωB97M-V": 1.435, "Hartree–Fock": 1.464, "MP2": 1.43, "CCSD(T)": 1.441, "ZBL": 1.517, "Kr–C": 1.403, "Molière": 1.454}, "formulas'_errors_in_%_of_r²SCAN's_distance": {"ZBL": 6.3, "Kr–C": -1.7, "Molière": 1.9}, "of_the_methods_but_Hartree–Fock": {"spread_in_%_of_r²SCAN's_distance": 2.3, "against_ZBL": "all stop the atoms closer together"}}, {"energy_eV": 100, "distance_Å": {"r²SCAN": 1.124, "LDA": 1.117, "PBE0": 1.123, "ωB97M-V": 1.126, "Hartree–Fock": 1.134, "MP2": 1.125, "CCSD(T)": 1.128, "ZBL": 1.182, "Kr–C": 1.118, "Molière": 1.182}, "formulas'_errors_in_%_of_r²SCAN's_distance": {"ZBL": 5.2, "Kr–C": -0.5, "Molière": 5.2}, "of_the_methods_but_Hartree–Fock": {"spread_in_%_of_r²SCAN's_distance": 1.0, "against_ZBL": "all stop the atoms closer together"}}, {"energy_eV": 300, "distance_Å": {"r²SCAN": 0.876, "LDA": 0.873, "PBE0": 0.876, "ωB97M-V": 0.877, "Hartree–Fock": 0.88, "ZBL": 0.917, "Kr–C": 0.876, "Molière": 0.943}, "formulas'_errors_in_%_of_r²SCAN's_distance": {"ZBL": 4.6, "Kr–C": -0.1, "Molière": 7.6}, "of_the_methods_but_Hartree–Fock": {"spread_in_%_of_r²SCAN's_distance": 0.4, "against_ZBL": "all stop the atoms closer together"}}, {"energy_eV": 1000, "distance_Å": {"r²SCAN": 0.646, "LDA": 0.644, "PBE0": 0.645, "ωB97M-V": 0.646, "Hartree–Fock": 0.647, "ZBL": 0.665, "Kr–C": 0.639, "Molière": 0.696}, "formulas'_errors_in_%_of_r²SCAN's_distance": {"ZBL": 3.1, "Kr–C": -1.0, "Molière": 7.9}, "of_the_methods_but_Hartree–Fock": {"spread_in_%_of_r²SCAN's_distance": 0.2, "against_ZBL": "all stop the atoms closer together"}}, {"energy_eV": 3000, "distance_Å": {"r²SCAN": 0.4594, "LDA": 0.4587, "PBE0": 0.4593, "ωB97M-V": 0.4594, "Hartree–Fock": 0.4598, "ZBL": 0.4737, "Kr–C": 0.4576, "Molière": 0.4924}, "formulas'_errors_in_%_of_r²SCAN's_distance": {"ZBL": 3.1, "Kr–C": -0.4, "Molière": 7.2}, "of_the_methods_but_Hartree–Fock": {"spread_in_%_of_r²SCAN's_distance": 0.1, "against_ZBL": "all stop the atoms closer together"}}]}, "momentum_transfer_cross_section": {"about": "The classical scattering integral of 1 − cos θ over the impact area, at that energy in the centre-of-mass frame, by our own quadrature. A calculated curve counts only where it's positive, so the pair's attraction is left out. The nuclear stopping is the energy that the moving atom loses to one at rest, integrated over the impact area, and so is that area times half its loss in a head-on collision. It's for the elements' mean masses, and leaves out electronic stopping.", "values": [{"energy_eV": 100, "area_Å²": {"r²SCAN": 4.61, "LDA": 4.54, "PBE0": 4.61, "ωB97M-V": 4.62, "MP2": 4.6, "CCSD(T)": 4.65, "ZBL": 5.1, "Kr–C": 4.51, "Molière": 4.97}, "formulas'_errors_in_%_of_r²SCAN's_area": {"ZBL": 10.6, "Kr–C": -2.2, "Molière": 7.8}, "nuclear_stopping": {"Ti on Hg": {"energy_in_the_laboratory_eV": 124, "eV_Å²": {"r²SCAN": 178.0, "ZBL": 196.0}}, "Hg on Ti": {"energy_in_the_laboratory_eV": 519, "eV_Å²": {"r²SCAN": 744.0, "ZBL": 823.0}}}}, {"energy_eV": 300, "area_Å²": {"r²SCAN": 2.86, "LDA": 2.84, "PBE0": 2.86, "ωB97M-V": 2.86, "ZBL": 3.13, "Kr–C": 2.85, "Molière": 3.26}, "formulas'_errors_in_%_of_r²SCAN's_area": {"ZBL": 9.5, "Kr–C": -0.4, "Molière": 13.9}, "nuclear_stopping": {"Ti on Hg": {"energy_in_the_laboratory_eV": 372, "eV_Å²": {"r²SCAN": 331.0, "ZBL": 362.0}}, "Hg on Ti": {"energy_in_the_laboratory_eV": 1557, "eV_Å²": {"r²SCAN": 1390.0, "ZBL": 1520.0}}}}, {"energy_eV": 1000, "area_Å²": {"r²SCAN": 1.59, "LDA": 1.58, "PBE0": 1.59, "ωB97M-V": 1.59, "ZBL": 1.71, "Kr–C": 1.58, "Molière": 1.86}, "formulas'_errors_in_%_of_r²SCAN's_area": {"ZBL": 7.5, "Kr–C": -0.9, "Molière": 17.0}, "nuclear_stopping": {"Ti on Hg": {"energy_in_the_laboratory_eV": 1239, "eV_Å²": {"r²SCAN": 613.0, "ZBL": 659.0}}, "Hg on Ti": {"energy_in_the_laboratory_eV": 5191, "eV_Å²": {"r²SCAN": 2570.0, "ZBL": 2760.0}}}}, {"energy_eV": 3000, "area_Å²": {"r²SCAN": 0.853, "LDA": 0.85, "PBE0": 0.852, "ωB97M-V": 0.853, "ZBL": 0.904, "Kr–C": 0.84, "Molière": 0.991}, "formulas'_errors_in_%_of_r²SCAN's_area": {"ZBL": 6.0, "Kr–C": -1.5, "Molière": 16.2}, "nuclear_stopping": {"Ti on Hg": {"energy_in_the_laboratory_eV": 3716, "eV_Å²": {"r²SCAN": 986.0, "ZBL": 1040.0}}, "Hg on Ti": {"energy_in_the_laboratory_eV": 15572, "eV_Å²": {"r²SCAN": 4130.0, "ZBL": 4380.0}}}}]}, "electronic_states": {"about": "In r²SCAN. The screening is the energy as a share of the bare nuclei's repulsion. The spin is the excess of electrons with one spin over those with the other, or 2S. Where S² is well over S(S + 1), the determinant mixes several spin states, and its spin needn't be the true ground state's. Other methods' spins are given where their lowest configuration's differs. A dipole is positive if the second atom's end is. The next configuration's energy is over the lowest's, and is given only where one that was run lies within 1 eV. It has to differ in its numbers of σ, π, δ or φ electrons, or of doubly filled orbitals.", "values": [{"distance_Å": 0.3, "screening": 0.117, "electrons": "36 σ, 42 π, 20 δ, 4 φ", "spin": 2, "S²": 2.01, "highest_filled_level_eV": -5.39, "dipole_D": 2.01, "starts_tried": 9}, {"distance_Å": 0.35, "screening": 0.0913, "electrons": "36 σ, 42 π, 20 δ, 4 φ", "spin": 2, "S²": 2.01, "highest_filled_level_eV": -5.18, "dipole_D": 2.16, "starts_tried": 11}, {"distance_Å": 0.4, "screening": 0.0715, "electrons": "36 σ, 42 π, 20 δ, 4 φ", "spin": 2, "S²": 2.01, "highest_filled_level_eV": -3.34, "dipole_D": -0.87, "starts_tried": 10}, {"distance_Å": 0.45, "screening": 0.0567, "electrons": "36 σ, 42 π, 20 δ, 4 φ", "spin": 2, "S²": 2.01, "highest_filled_level_eV": -3.18, "dipole_D": -1.57, "next_configuration_eV": 0.52, "starts_tried": 23}, {"distance_Å": 0.5, "screening": 0.0457, "electrons": "36 σ, 42 π, 20 δ, 4 φ", "spin": 2, "S²": 2.02, "highest_filled_level_eV": -3.23, "dipole_D": -1.69, "next_configuration_eV": 0.68, "starts_tried": 23}, {"distance_Å": 0.6, "screening": 0.0307, "electrons": "37 σ, 42 π, 19 δ, 4 φ", "spin": 4, "S²": 6.01, "highest_filled_level_eV": -3.8, "dipole_D": -3.81, "spin_in_other_methods": {"LDA": 2}, "next_configuration_eV": 0.55, "starts_tried": 23}, {"distance_Å": 0.7, "screening": 0.0204, "electrons": "38 σ, 42 π, 18 δ, 4 φ", "spin": 4, "S²": 6.02, "highest_filled_level_eV": -3.98, "dipole_D": -3.18, "starts_tried": 25}, {"distance_Å": 0.8, "screening": 0.0138, "electrons": "38 σ, 42 π, 18 δ, 4 φ", "spin": 4, "S²": 6.02, "highest_filled_level_eV": -3.32, "dipole_D": -2.74, "next_configuration_eV": 1.0, "starts_tried": 22}, {"distance_Å": 0.9, "screening": 0.00953, "electrons": "38 σ, 42 π, 18 δ, 4 φ", "spin": 4, "S²": 6.02, "highest_filled_level_eV": -2.93, "dipole_D": -2.78, "next_configuration_eV": 0.95, "starts_tried": 22}, {"distance_Å": 1.0, "screening": 0.00672, "electrons": "38 σ, 42 π, 18 δ, 4 φ", "spin": 4, "S²": 6.02, "highest_filled_level_eV": -3.03, "dipole_D": -3.18, "next_configuration_eV": 0.95, "starts_tried": 23}, {"distance_Å": 1.1, "screening": 0.0048, "electrons": "38 σ, 42 π, 18 δ, 4 φ", "spin": 4, "S²": 6.02, "highest_filled_level_eV": -3.32, "dipole_D": -3.74, "next_configuration_eV": 0.98, "starts_tried": 17}, {"distance_Å": 1.2, "screening": 0.00345, "electrons": "38 σ, 42 π, 18 δ, 4 φ", "spin": 4, "S²": 6.02, "highest_filled_level_eV": -3.58, "dipole_D": -4.33, "next_configuration_eV": 0.89, "starts_tried": 18}, {"distance_Å": 1.3, "screening": 0.00251, "electrons": "38 σ, 42 π, 18 δ, 4 φ", "spin": 4, "S²": 6.02, "highest_filled_level_eV": -3.68, "dipole_D": -4.93, "next_configuration_eV": 0.49, "starts_tried": 18}, {"distance_Å": 1.4, "screening": 0.00184, "electrons": "38 σ, 42 π, 18 δ, 4 φ", "spin": 4, "S²": 6.02, "highest_filled_level_eV": -3.53, "dipole_D": -5.48, "next_configuration_eV": 0.1, "starts_tried": 23}, {"distance_Å": 1.5, "screening": 0.00134, "electrons": "39 σ, 42 π, 17 δ, 4 φ", "spin": 4, "S²": 6.01, "highest_filled_level_eV": -4.13, "dipole_D": -2.45, "next_configuration_eV": 0.21, "starts_tried": 21}, {"distance_Å": 1.6, "screening": 0.00097, "electrons": "39 σ, 42 π, 17 δ, 4 φ", "spin": 4, "S²": 6.01, "highest_filled_level_eV": -3.94, "dipole_D": -2.18, "next_configuration_eV": 0.47, "starts_tried": 19}, {"distance_Å": 1.8, "screening": 0.000488, "electrons": "39 σ, 42 π, 17 δ, 4 φ", "spin": 4, "S²": 6.01, "highest_filled_level_eV": -3.79, "dipole_D": -1.47, "next_configuration_eV": 0.7, "starts_tried": 18}, {"distance_Å": 2.0, "screening": 0.000221, "electrons": "39 σ, 42 π, 17 δ, 4 φ", "spin": 4, "S²": 6.01, "highest_filled_level_eV": -3.74, "dipole_D": -0.94, "next_configuration_eV": 0.52, "starts_tried": 18}, {"distance_Å": 2.2, "screening": 7.58e-05, "electrons": "39 σ, 42 π, 17 δ, 4 φ", "spin": 4, "S²": 6.01, "highest_filled_level_eV": -3.63, "dipole_D": -0.67, "next_configuration_eV": 0.34, "starts_tried": 22}, {"distance_Å": 2.4, "screening": 6.37e-08, "electrons": "39 σ, 42 π, 17 δ, 4 φ", "spin": 4, "S²": 6.01, "highest_filled_level_eV": -3.5, "dipole_D": -0.6, "next_configuration_eV": 0.22, "starts_tried": 21}, {"distance_Å": 2.6, "screening": -3.53e-05, "electrons": "39 σ, 42 π, 17 δ, 4 φ", "spin": 4, "S²": 6.01, "highest_filled_level_eV": -3.38, "dipole_D": -0.61, "spin_in_other_methods": {"ωB97M-V": 2, "Hartree–Fock": 2, "MP2": 2, "CCSD(T)": 2}, "next_configuration_eV": 0.14, "starts_tried": 21}]}, "convergence_with_the_basis": [{"distance_Å": 0.45, "r²SCAN_eV": {"double_zeta": 3233.1, "triple_zeta": 3191.8, "quadruple_zeta": 3188.1}, "triple_over_quadruple_in_%": 0.1}, {"distance_Å": 0.9, "r²SCAN_eV": {"double_zeta": 275.6, "triple_zeta": 268.4, "quadruple_zeta": 266.8}, "triple_over_quadruple_in_%": 0.6}, {"distance_Å": 1.4, "r²SCAN_eV": {"double_zeta": 33.99, "triple_zeta": 33.34, "quadruple_zeta": 33.22}, "triple_over_quadruple_in_%": 0.4}, {"distance_Å": 2.0, "r²SCAN_eV": {"double_zeta": 2.809, "triple_zeta": 2.804, "quadruple_zeta": 2.798}, "triple_over_quadruple_in_%": 0.2}], "against_VASP": {"about": "How close VASP's PAW files can come. These are other runs than those above: r²SCAN without spin and with Fermi smearing of 0.3 eV, for the pair and its atoms, so that both codes treat spin and occupations alike. The values are free energies. VASP had its PBE-made files, a cubic box of 11 Å and the stated cutoff. Its error is against PySCF with all electrons, and includes those of its frozen cores, its overlapping spheres, its cutoff and its box, and that of PySCF's basis. The box's reached 3.5% in tests with Cs, at 3 eV. VASP's error is given as a percentage only where the all-electron repulsion is over 3 eV. A null is a run that didn't converge or finish, as VASP's may not where its spheres overlap far.", "values": [{"distance_Å": 1.0, "all_electrons_eV": 169.7, "VASP_eV": {"Ti and Hg at 400 eV": 111.4, "Ti_pv and Hg at 400 eV": 171.7, "Ti_sv_GW and Hg_sv_GW at 900 eV": 197.9}, "error_in_%": {"Ti and Hg at 400 eV": -34.3, "Ti_pv and Hg at 400 eV": 1.1, "Ti_sv_GW and Hg_sv_GW at 900 eV": 16.6}}, {"distance_Å": 1.1, "all_electrons_eV": 110.0, "VASP_eV": {"Ti and Hg at 400 eV": 79.16, "Ti_pv and Hg at 400 eV": 113.8, "Ti_sv_GW and Hg_sv_GW at 900 eV": 124.7}, "error_in_%": {"Ti and Hg at 400 eV": -28.1, "Ti_pv and Hg at 400 eV": 3.5, "Ti_sv_GW and Hg_sv_GW at 900 eV": 13.3}}, {"distance_Å": 1.2, "all_electrons_eV": 72.5, "VASP_eV": {"Ti and Hg at 400 eV": 56.18, "Ti_pv and Hg at 400 eV": 76.14, "Ti_sv_GW and Hg_sv_GW at 900 eV": 79.71}, "error_in_%": {"Ti and Hg at 400 eV": -22.5, "Ti_pv and Hg at 400 eV": 5.0, "Ti_sv_GW and Hg_sv_GW at 900 eV": 9.9}}, {"distance_Å": 1.3, "all_electrons_eV": 48.41, "VASP_eV": {"Ti and Hg at 400 eV": 40.15, "Ti_pv and Hg at 400 eV": 51.21, "Ti_sv_GW and Hg_sv_GW at 900 eV": 51.62}, "error_in_%": {"Ti and Hg at 400 eV": -17.1, "Ti_pv and Hg at 400 eV": 5.8, "Ti_sv_GW and Hg_sv_GW at 900 eV": 6.6}}, {"distance_Å": 1.4, "all_electrons_eV": 32.66, "VASP_eV": {"Ti and Hg at 400 eV": 28.88, "Ti_pv and Hg at 400 eV": 34.51, "Ti_sv_GW and Hg_sv_GW at 900 eV": 33.84}, "error_in_%": {"Ti and Hg at 400 eV": -11.6, "Ti_pv and Hg at 400 eV": 5.7, "Ti_sv_GW and Hg_sv_GW at 900 eV": 3.6}}, {"distance_Å": 1.5, "all_electrons_eV": 22.12, "VASP_eV": {"Ti and Hg at 400 eV": 20.75, "Ti_pv and Hg at 400 eV": 23.3, "Ti_sv_GW and Hg_sv_GW at 900 eV": 22.49}, "error_in_%": {"Ti and Hg at 400 eV": -6.2, "Ti_pv and Hg at 400 eV": 5.4, "Ti_sv_GW and Hg_sv_GW at 900 eV": 1.7}}, {"distance_Å": 1.6, "all_electrons_eV": 14.95, "VASP_eV": {"Ti and Hg at 400 eV": 14.72, "Ti_pv and Hg at 400 eV": 15.75, "Ti_sv_GW and Hg_sv_GW at 900 eV": 15.08}, "error_in_%": {"Ti and Hg at 400 eV": -1.5, "Ti_pv and Hg at 400 eV": 5.4, "Ti_sv_GW and Hg_sv_GW at 900 eV": 0.9}}, {"distance_Å": 1.8, "all_electrons_eV": 6.624, "VASP_eV": {"Ti and Hg at 400 eV": 6.855, "Ti_pv and Hg at 400 eV": 7.076, "Ti_sv_GW and Hg_sv_GW at 900 eV": 6.686}, "error_in_%": {"Ti and Hg at 400 eV": 3.5, "Ti_pv and Hg at 400 eV": 6.8, "Ti_sv_GW and Hg_sv_GW at 900 eV": 0.9}}, {"distance_Å": 2.0, "all_electrons_eV": 2.679, "VASP_eV": {"Ti and Hg at 400 eV": 2.826, "Ti_pv and Hg at 400 eV": 2.925, "Ti_sv_GW and Hg_sv_GW at 900 eV": 2.718}}, {"distance_Å": 2.2, "all_electrons_eV": 0.847, "VASP_eV": {"Ti and Hg at 400 eV": 0.922, "Ti_pv and Hg at 400 eV": 0.977, "Ti_sv_GW and Hg_sv_GW at 900 eV": 0.88}}]}, "notes_on_the_results": {"doubts": ["CCSD(T) gave no result at 1 Å, as it or its Hartree–Fock run didn't converge, or its frozen orbitals had no gap above them in the smaller basis."]}, "run_times": ["a free atom's levels in PySCF, in r²SCAN and then Hartree–Fock, to choose its frozen core, 2 runs (1 atoms): 5 to 8 s each on 16 vCPUs (AMD EPYC).", "all-electron runs of a free atom in PySCF: a search of its configurations in r²SCAN, and then LDA, PBE0, ωB97M-V, Hartree–Fock, MP2 and CCSD(T), 2 runs (1 atoms): 48 to 98 s each on 16 vCPUs (AMD EPYC, Intel Xeon).", "all-electron runs of the pair at each distance in PySCF: a search of its configurations in r²SCAN, and then LDA, PBE0, ωB97M-V, Hartree–Fock, MP2 and CCSD(T) (2 atoms): 8,856 s on 32 vCPUs (AMD EPYC).", "a search of the pair's configurations, in all-electron Hartree–Fock in PySCF (2 atoms): 9,812 s on 32 vCPUs (Intel Xeon).", "all-electron runs of a free atom in PySCF, from each high-spin filling of its s and d orbitals: r²SCAN, LDA, PBE0, ωB97M-V, Hartree–Fock, MP2 and CCSD(T) (1 atoms): 86 s on 16 vCPUs (AMD EPYC).", "all-electron r²SCAN single points without spin in PySCF, of the pair and its atoms (2 atoms): 301 s on 16 vCPUs (AMD EPYC)."]}